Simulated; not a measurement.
{"formula": "C18H20Li2O12", "space_group": "P-1", "property": "band gap under pressure", "method": {"name": "r²SCAN+rVV10, from cells of slightly less and more volume with the shape and atoms relaxed, at 0 K", "program": "dft", "known_error": "In our tests of r²SCAN on nine mostly stiff crystals without moments, the gap's dE/d ln V was on average 1.0 eV from the measured one and its dE/dP 7 meV per GPa, though a soft crystal's error per GPa can be many times that."}, "notes": ["Its molecules, chains or layers are only weakly bound to one another, so the modulus, and any slope per GPa, is rough."], "caution": "Some of these results are doubtful; see the notes after them.", "structure": {"cell": {"a": 7.457, "b": 7.758, "c": 9.139, "alpha": 62.14, "beta": 81.78, "gamma": 81.18}, "sites": [["Li", "2i", 0.1189, 0.2598, 0.1916], ["H", "2i", 0.0613, 0.2001, 0.9414], ["H", "2i", 0.1016, 0.0021, 0.0955], ["H", "2i", 0.2218, 0.5792, 0.1013], ["H", "2i", 0.2257, 0.5488, 0.9438], ["H", "2i", 0.3412, 0.8701, 0.947], ["H", "2i", 0.369, 0.8853, 0.6646], ["H", "2i", 0.4358, 0.0956, 0.8618], ["H", "2i", 0.4633, 0.1113, 0.5784], ["H", "2i", 0.4309, 0.1141, 0.1379], ["H", "2i", 0.5013, 0.4693, 0.7878], ["C", "2i", 0.0634, 0.7228, 0.4754], ["C", "2i", 0.1162, 0.1761, 0.5288], ["C", "2i", 0.1691, 0.6482, 0.6153], ["C", "2i", 0.168, 0.6827, 0.3492], ["C", "2i", 0.3497, 0.5625, 0.5727], ["C", "2i", 0.3484, 0.5807, 0.4135], ["C", "2i", 0.3746, 0.0152, 0.6804], ["C", "2i", 0.4334, 0.9643, 0.8474], ["C", "2i", 0.5009, 0.4817, 0.6644], ["O", "2i", 0.1057, 0.1422, 0.0508], ["O", "2i", 0.1256, 0.651, 0.7507], ["O", "2i", 0.1295, 0.7243, 0.2071], ["O", "2i", 0.1927, 0.1172, 0.6701], ["O", "2i", 0.1951, 0.1447, 0.4139], ["O", "2i", 0.2523, 0.4819, 0.0601]], "relaxed_in": "r²SCAN+rVV10", "starting_structure": "a measured one from the Crystallography Open Database"}, "values": {"gap_slope_with_pressure_meV_per_GPa": -23.6, "gap_slope_with_log_volume_eV": 0.31, "least_direct_gap_slope_with_log_volume_eV": 1.07, "hydrostatic_bulk_modulus_GPa": 13.3}, "ground_state": {"method": "r²SCAN+rVV10", "program": "dft", "energy_above_hull_meV_per_atom": 157, "band_gap_eV": 1.67, "magnetic_order": "none"}, "notes_on_the_results": {"notes": ["With 2% less and more volume (steps of 0.02 in ln V), and the shape and atoms relaxed, the pressure changes by +0.29 and −0.24 GPa, which is a bulk modulus of 13.3 GPa. Each 1% of volume changes a by 0.22%, b by 0.27% and c by 0.03%, and the angles too.", "The r²SCAN+rVV10 gap changes by −4 meV when squeezed and by +8 meV when stretched, so dE/d ln V is 0.31 eV and dE/dP is −23.6 meV per GPa. The two sides differ, so that slope is rough.", "The least direct gap changes by −20 meV when squeezed and by +23 meV when stretched, so its dE/d ln V is 1.07 eV and its dE/dP is −80.3 meV per GPa.", "A slope of under 1 eV in the volume is within the method's error, so even its sign is unsure.", "The remaining notes are on the crystal's structure and ground state.", "Its volume ends 8% smaller than in the measured structure from which it began. The calculation leaves out thermal and zero-point expansion.", "In our tests on crystals of molecules, so narrow a gap in r²SCAN+rVV10 was typically 25 to 40% narrower than HSE06's, which may itself be too narrow."]}, "run_times": {"this_property": ["r²SCAN+rVV10 relaxation in a fixed cell, 11 runs (52 atoms, 96 k-points): from 26 s (1 step) to 1.8 min (9 steps) on 16 vCPUs (Intel Xeon), summing to 12 min.", "r²SCAN+rVV10 single point with band energies, 3 runs (52 atoms, 3×3×3 k-mesh, bands at 49 k-points): 12 to 23 s each on 16 vCPUs (Intel Xeon), summing to 52 s.", "Together these used 3.5 vCPU-hours."]}}